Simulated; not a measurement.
{"property": "adsorption energy", "adsorbate": "HNMe2", "adsorbate_name": "dimethylamine", "adsorbate_formula": "C2H7N", "surface": "bare amorphous HfO₂", "series": ["Adsorption of HNMe2 on bare HfO₂, changing its form and face", "Adsorption of HNMe2 on amorphous HfO₂, changing how the surface is ended"], "definition": "The energy of the slab with one adsorbate, less those of the relaxed clean slab and the free adsorbate, so that a negative one means binding. It has no zero-point, thermal or spin–orbit term.", "method": "Plane-wave PAW DFT, with a dipole correction and Gaussian smearing of 0.01 eV, extrapolated to none. r²SCAN+rVV10 relaxed the slabs at a cutoff of 570 eV with the Γ point. rev-vdW-DF2, RPBE-D3, HSE06-D3 and ωB97M-V are self-consistent single points on those structures, at 510 eV (570 for ωB97M-V). D3 is the dftd3 library's, with zero damping for RPBE and Becke–Johnson damping for HSE06. The free adsorbate is in a box, at Γ, relaxed from a conformer that the learned potential OrbMol chose. The DFT code's cutoffs are the middle of a smooth edge, and its single points have its search for lower electronic states. The slab's runs have no spin, and that with the adsorbate was tested for a magnetic state.", "slab": "The slab was cut from a glass that the learned potential PET-MAD-S 1.6 quenched from the melt, and that r²SCAN+rVV10 relaxed to zero stress. Its lower part is held, and carries three split water molecules. That potential placed the water, and annealed the slab, and r²SCAN+rVV10 then chose among several forms. Its cell has 59 O, 28 Hf and 6 H, and one adsorbate on one side, which is 0.84 per nm².", "search": "The learned potential PET-MAD with D3 proposed poses from 80 starts and 48 further moves. DFT took a few steps in 10 trials, and went on to relax 4. The search was for the whole molecule, and didn't look for its reactions, whose products may lie much lower. Starts were put in contact, so a barrier may lie between the gas and a structure here.", "known_errors": "Against 25 measured energies of small molecules on bare MgO, TiO₂ and ZnO, r²SCAN+rVV10 passed our check. It missed them by 0.12 eV on average (20% of their mean), always binding too strongly, and changes between like cases by 0.08 eV (23%). The other methods' errors in the energies were 9% in rev-vdW-DF2, 17% in RPBE-D3, 24% in HSE06-D3 and 19% in ωB97M-V. None of those faces was a glass, so this case counts as unchecked. In 76 adsorptions of molecules on silicon and, less often, its oxide and nitride, mostly weak ones, the mean differences from our values corrected to CCSD(T) were 8% (0.05 eV) for r²SCAN+rVV10, 10% for rev-vdW-DF2, 12% for ωB97M-V, 15% for RPBE-D3 and 17% for HSE06-D3. In 70 random cases, two searches that were at least as thorough as this one differed by over 0.05 eV in five (by up to 1.2 eV, or about 50%), and in a sixth only one of them found a minimum with the molecule whole. So a lower structure is missed in a few per cent or more. In 25 cases, 1.3 to 2 times the area moved the energy by 0.02 eV on average (1%), and 0.19 at most. In 27 cases on nine crystalline faces, a slab half as thick again moved it by 0.01 eV on average (1%) and 0.08 at most, but on rutile TiO₂(110) the thickness moved it by up to 0.3 eV (12%). ", "notes": ["This is one patch of 1.2 nm² of one glass, whose sites differ from each other and from other patches'."], "adsorption_energy_eV": {"r²SCAN+rVV10": -2.03, "rev-vdW-DF2": -1.84, "RPBE-D3": -1.75, "HSE06-D3": -2.03, "ωB97M-V": -2.07}, "agreement": "The 5 functionals agree on the sign. They span 0.32 eV, or 16% of r²SCAN+rVV10's value.", "log10_of_the_desorption_rate_per_s": {"about": "Only an estimate, which takes the binding energy for the barrier. Its prefactor of 1e16 per second is assumed, and could be off by two or three powers of ten. Each 0.1 eV of error in the energy is about another, and r²SCAN+rVV10 mostly binds too strongly, so the true rate is probably higher, and may lie outside the range. A reaction may come first.", "150 °C": {"r²SCAN+rVV10": -8, "range_over_the_functionals": [-9, -5]}, "300 °C": {"r²SCAN+rVV10": -2, "range_over_the_functionals": [-2, 1]}}, "in_r²SCAN+rVV10": {"geometry": {"about": "A bond here is a distance within 0.4 Å of the sum of two covalent radii, or 0.3 Å with H.", "binding": "Its N is bonded to 1 Hf of the surface. It donates 1 hydrogen bond.", "bonds_to_the_surface": {"adsorbate N (which had bonds to 2 C and 1 H) to surface Hf (which had bonds to 5 O)": {"ang": [2.31], "bond_index_ICOBI": [0.44]}}, "hydrogen_bonds_ang": [{"adsorbate N–H···O": 2.24}], "height_of_its_lowest_N_over_the_outermost_O_ang": 0.42, "its_most_changed_bonds_free_and_adsorbed_ang": {"C–N": [[1.452, 1.478], [1.452, 1.473]], "N–H": [[1.012, 1.027]], "C–H": [[1.103, 1.093], [1.103, 1.094], [1.09, 1.087], [1.092, 1.09]]}, "angles_free_and_adsorbed_deg": {"at its bonded N": [[109.4, 109.4, 112.1], [107.5, 107.7, 111.0]]}, "largest_move_in_the_slab_but_for_H_ang": {"O": 0.16}, "shortest_distance_to_its_periodic_images_ang": 6.95}, "parts_of_the_energy_eV": {"straining_the_slab": 0.3, "straining_the_adsorbate": 0.04, "joining_the_two_in_those_shapes": -2.37}, "rVV10's_term_within_the_whole_eV": -0.31, "bader_charges_e": {"net_on_the_adsorbate's_atoms": 0.11, "at_its_closest_bonds_before_and_after": {"adsorbate N (which had bonds to 2 C and 1 H)": [-1.03, -1.15], "surface Hf (which had bonds to 5 O)": [2.67, 2.68]}}, "dipole_of_the_free_adsorbate_debye": 0.97, "shift_of_the_vacuum_level_on_adsorption_eV": -0.83, "other_relaxed_structures": [{"binding": "Its N is bonded to 1 Hf of the surface.", "closest_bonds": ["adsorbate N (which had bonds to 2 C and 1 H) to surface Hf (which had bonds to 5 O), 2.30 Å"], "energy_from_the_same_zero_eV": -2.01}], "structure": {"about": "In Å, from the slab's nearest atom, with z along the outward normal.", "cell_ang": [[11.045, 0.0, 0.0], [-0.301, 10.819, 0.0], [0.0, 0.0, 32.0]], "adsorbate": ["C 0.84 -3.46 1.40", "N -0.48 -3.07 0.87", "C -1.56 -3.45 1.81", "H 1.62 -3.17 0.70", "H 1.02 -2.98 2.37", "H 0.88 -4.54 1.53", "H -0.49 -2.05 0.78", "H -2.51 -3.08 1.43", "H -1.38 -3.02 2.80", "H -1.59 -4.53 1.89"], "nearest_atoms_of_the_slab": ["O 0.00 0.00 0.00", "Hf -1.08 -3.69 -1.28", "O -2.17 -1.93 -0.83", "O 3.13 -4.83 -0.33", "O 0.26 -5.24 -1.19", "O -2.24 -5.53 -0.82", "Hf -0.82 -0.35 -1.80", "O -0.05 -2.38 -2.39", "Hf 1.95 -6.38 -0.90", "O -4.62 -3.72 -1.03", "O 1.35 -7.69 0.45", "Hf 4.42 -3.99 -1.48", "Hf -3.93 -1.93 -1.89"]}}, "orbital_levels_from_the_vacuum_eV": {"about": "A thin slab's edges differ from a thick crystal's, and may be those of either face. An empty level within 1.2 eV of the vacuum is left out.", "r²SCAN+rVV10": {"clean_slab_over_the_whole_zone": {"highest_filled": -7.07, "lowest_empty": -2.8}, "free_adsorbate": {"highest_filled": -5.28}, "with_the_adsorbate_on_the_mesh": {"highest_filled": -6.26, "lowest_empty": -1.88, "shares_of_those_on_the_adsorbate": [0.0, 0.01]}}, "HSE06": {"clean_slab_over_the_whole_zone": {"highest_filled": -7.76, "lowest_empty": -2.43}, "free_adsorbate": {"highest_filled": -6.07}, "with_the_adsorbate_on_the_mesh": {"highest_filled": -6.96, "lowest_empty": -1.49, "shares_of_those_on_the_adsorbate": [0.0, 0.03]}}}, "runs_below": "They are those on the slab with its adsorbate, and any that ran out of memory. The references' had like inputs, and are left out with their warnings. The first steps were stopped after six on purpose, which the DFT code can call a failure.", "run_times": ["search for poses with the learned potential PET-MAD-S 1.6.0 and D3 (103 atoms): 1,337 s on 16 vCPUs (AMD EPYC).", "r²SCAN+rVV10 first steps from several poses in the DFT code, 3 runs (103 atoms): 387 to 560 s each on 8 vCPUs (AMD EPYC, Intel Xeon).", "r²SCAN+rVV10 relaxation, 4 runs (103 atoms): 36 to 352 s each on 8 vCPUs (AMD EPYC).", "r²SCAN+rVV10 single point, 2 runs (103 atoms): 236 to 661 s each on 8 vCPUs (AMD EPYC, Intel Xeon).", "rev-vdW-DF2 and RPBE single points (103 atoms): 93 s on 8 vCPUs (Intel Xeon).", "HSE06 single point (103 atoms): 538 s on 8 vCPUs (AMD EPYC).", "run in the DFT code that needed more memory: 779 s on 8 vCPUs (AMD EPYC).", "ωB97M-V single point (103 atoms): 3,322 s on 16 vCPUs (Intel Xeon)."]}